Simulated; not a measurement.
{"series": "The ions of Ni(allyl)X, in the gas", "what_changes": "the ligand X", "about": "These values are gathered from the members' own records, and the series may have further members that aren't given here. A pair of members is compared in the methods that have both. The methods disagree on it if two put it in opposite orders, each by more than any stated margin, and it's otherwise too close to tell if one is within that margin. Signs are counted likewise. A percentage is null where the mean size is within the margin. Agreement between methods doesn't show that they're right.", "quantities": [{"quantity": "the vertical ionisation energy, in eV", "methods_and_checks": ["Single points in PySCF, in a triple-zeta basis with diffuse functions (quadruple zeta for CCSD(T)), on ωB97X-D3(BJ) structures, with a shared spin–orbit shift and, unless the value is vertical, zero-point energy. A member may never have been made. The check that follows covers only the members that are marked as within it. On 24 measured vertical ionisation energies of transition metals' compounds (d⁰ and d¹⁰ halides and oxides, metallocenes and two carbonyls), ωB97M-V is off by a mean of 0.22 eV (2.3%), which passes the limit of 5% that was set beforehand, as do its trends."], "members": [{"member": "NiCp(allyl) (X = Cp)", "note": "The double hybrid lies 0.93 eV outside the other functionals' range for this value. Either side may be wrong, as where one determinant describes a species badly. In the reference determinant of B2GP-PLYP-D3(BJ), NiCp(allyl)⁺ at the neutral's structure is a mixture of spins (⟨S²⟩ is 1.14, against 0.75 for a pure doublet), which makes B2GP-PLYP-D3(BJ) less sure.", "ωB97M-V": 6.94, "PBE0-D3(BJ)": 6.81, "r²SCAN-D4": 6.8, "B2GP-PLYP-D3(BJ)": 7.87}, {"member": "Ni(MeCp)(allyl) (X = MeCp, methylcyclopentadienyl)", "note": "The double hybrid lies 0.90 eV outside the other functionals' range for this value. Either side may be wrong, as where one determinant describes a species badly. In the reference determinant of B2GP-PLYP-D3(BJ), Ni(MeCp)(allyl)⁺ at the neutral's structure is a mixture of spins (⟨S²⟩ is 1.12, against 0.75 for a pure doublet), which makes B2GP-PLYP-D3(BJ) less sure.", "ωB97M-V": 6.84, "PBE0-D3(BJ)": 6.7, "r²SCAN-D4": 6.69, "B2GP-PLYP-D3(BJ)": 7.74}, {"member": "Ni(allyl)2 (X = allyl, allyl)", "note": "In the reference determinant of B2GP-PLYP-D3(BJ), Ni(allyl)2⁺ at the neutral's structure is a mixture of spins (⟨S²⟩ is 0.95, against 0.75 for a pure doublet), which makes B2GP-PLYP-D3(BJ) less sure.", "ωB97M-V": 7.34, "PBE0-D3(BJ)": 7.24, "r²SCAN-D4": 7.47, "B2GP-PLYP-D3(BJ)": 8.01, "CCSD(T)": 7.68}, {"member": "Ni(allyl)(hfac) (X = hfac, hexafluoroacetylacetonato)", "note": "The double hybrid lies 0.71 eV outside the other functionals' range for this value. Either side may be wrong, as where one determinant describes a species badly. In the reference determinant of B2GP-PLYP-D3(BJ), Ni(allyl)(hfac)⁺ at the neutral's structure is a mixture of spins (⟨S²⟩ is 1.39, against 0.75 for a pure doublet), which makes B2GP-PLYP-D3(BJ) less sure.", "ωB97M-V": 8.2, "PBE0-D3(BJ)": 8.1, "r²SCAN-D4": 8.19, "B2GP-PLYP-D3(BJ)": 8.91}], "agreement": {"margin": 0.05, "all methods": {"on_each_member's_sign": {"agree": 4, "disagree": 0}, "on_each_pair's_order": {"agree": 6, "disagree": 0}}, "PBE0-D3(BJ) against ωB97M-V": {"on_each_member's_sign": {"agree": 4, "disagree": 0}, "on_each_pair's_order": {"agree": 6, "disagree": 0}, "mean_difference": -0.117, "mean_absolute_difference_as_percent_of_the_mean_size": 1.6, "mean_absolute_difference_in_changes_between_members_as_percent_of_their_mean_size": 3.3}, "r²SCAN-D4 against ωB97M-V": {"on_each_member's_sign": {"agree": 4, "disagree": 0}, "on_each_pair's_order": {"agree": 6, "disagree": 0}, "mean_difference": -0.0425, "mean_absolute_difference_as_percent_of_the_mean_size": 1.5, "mean_absolute_difference_in_changes_between_members_as_percent_of_their_mean_size": 21.7}, "B2GP-PLYP-D3(BJ) against ωB97M-V": {"on_each_member's_sign": {"agree": 4, "disagree": 0}, "on_each_pair's_order": {"agree": 6, "disagree": 0}, "mean_difference": 0.803, "mean_absolute_difference_as_percent_of_the_mean_size": 10.9, "mean_absolute_difference_in_changes_between_members_as_percent_of_their_mean_size": 21.7}}}, {"quantity": "the adiabatic ionisation energy, in eV", "methods_and_checks": ["Single points in PySCF, in a triple-zeta basis with diffuse functions (quadruple zeta for CCSD(T)), on ωB97X-D3(BJ) structures, with a shared spin–orbit shift and, unless the value is vertical, zero-point energy. A member may never have been made. Each ion has the lowest form that any start reached. Other isomers weren't searched for, and may lie lower. The check that follows covers only the members that are marked as within it. On 23 measured adiabatic ionisation energies of transition metals' compounds (small oxides, carbonyls, Cp compounds and three monofluorides), ωB97M-V is off by a mean of 0.22 eV (2.9%), which passes the limit of 5% that was set beforehand, as do its trends."], "members": [{"member": "NiCp(allyl) (X = Cp)", "note": "NiCp(allyl)⁺ has 1 new C–C contact at a bonding distance (1.55 Å). So this value isn't comparable with an intact ion's. The methods disagree on the form of NiCp(allyl)⁺: another is lower in PBE0-D3(BJ) and r²SCAN-D4, by up to 0.70 eV. In r²SCAN-D4 the adiabatic ionisation energy is above the vertical one, by up to 0.48 eV in electronic energy, which a method's own lowest structures and states couldn't give. These are single points on ωB97X-D3(BJ)'s, so at least one of the two values is poor there.", "ωB97M-V": 6.75, "PBE0-D3(BJ)": 6.78, "r²SCAN-D4": 7.34, "B2GP-PLYP-D3(BJ)": 7.21}, {"member": "Ni(MeCp)(allyl) (X = MeCp, methylcyclopentadienyl)", "note": "Ni(MeCp)(allyl)⁺ has 1 new C–C contact at a bonding distance (1.55 Å). So this value isn't comparable with an intact ion's. The methods disagree on the form of Ni(MeCp)(allyl)⁺: another is lower in PBE0-D3(BJ) and r²SCAN-D4, by up to 0.68 eV. In r²SCAN-D4 the adiabatic ionisation energy is above the vertical one, by up to 0.41 eV in electronic energy, which a method's own lowest structures and states couldn't give. These are single points on ωB97X-D3(BJ)'s, so at least one of the two values is poor there.", "ωB97M-V": 6.6, "PBE0-D3(BJ)": 6.62, "r²SCAN-D4": 7.17, "B2GP-PLYP-D3(BJ)": 7.08}, {"member": "Ni(allyl)2 (X = allyl, allyl)", "note": "The double hybrid lies 0.62 eV outside the other functionals' range for this value. Either side may be wrong, as where one determinant describes a species badly. In the reference determinant of B2GP-PLYP-D3(BJ), Ni(allyl)2⁺ is a mixture of spins (⟨S²⟩ is 0.93, against 0.75 for a pure doublet), which makes B2GP-PLYP-D3(BJ) less sure.", "ωB97M-V": 7.31, "PBE0-D3(BJ)": 7.25, "r²SCAN-D4": 7.29, "B2GP-PLYP-D3(BJ)": 7.93, "CCSD(T)": 7.62}, {"member": "Ni(allyl)(hfac) (X = hfac, hexafluoroacetylacetonato)", "note": "The methods disagree on the form of Ni(allyl)(hfac)⁺: another is lower in B2GP-PLYP-D3(BJ), by up to 0.57 eV. The double hybrid lies 0.75 eV outside the other functionals' range for this value. Either side may be wrong, as where one determinant describes a species badly. Its own record has more doubts.", "ωB97M-V": 8.06, "PBE0-D3(BJ)": 7.94, "r²SCAN-D4": 7.94, "B2GP-PLYP-D3(BJ)": 8.81}], "agreement": {"margin": 0.05, "all methods": {"on_each_member's_sign": {"agree": 4, "disagree": 0}, "on_each_pair's_order": {"agree": 5, "disagree": 0, "too_close_to_tell": 1}}, "PBE0-D3(BJ) against ωB97M-V": {"on_each_member's_sign": {"agree": 4, "disagree": 0}, "on_each_pair's_order": {"agree": 6, "disagree": 0}, "mean_difference": -0.0325, "mean_absolute_difference_as_percent_of_the_mean_size": 0.8, "mean_absolute_difference_in_changes_between_members_as_percent_of_their_mean_size": 10.7}, "r²SCAN-D4 against ωB97M-V": {"on_each_member's_sign": {"agree": 4, "disagree": 0}, "on_each_pair's_order": {"agree": 5, "disagree": 0, "too_close_to_tell": 1}, "mean_difference": 0.255, "mean_absolute_difference_as_percent_of_the_mean_size": 4.5, "mean_absolute_difference_in_changes_between_members_as_percent_of_their_mean_size": 55.1}, "B2GP-PLYP-D3(BJ) against ωB97M-V": {"on_each_member's_sign": {"agree": 4, "disagree": 0}, "on_each_pair's_order": {"agree": 6, "disagree": 0}, "mean_difference": 0.578, "mean_absolute_difference_as_percent_of_the_mean_size": 8.0, "mean_absolute_difference_in_changes_between_members_as_percent_of_their_mean_size": 20.4}}}, {"quantity": "the adiabatic electron affinity, in eV", "methods_and_checks": ["Single points in PySCF, in a triple-zeta basis with diffuse functions (quadruple zeta for CCSD(T)), on ωB97X-D3(BJ) structures, with a shared spin–orbit shift and, unless the value is vertical, zero-point energy. A member may never have been made. Each ion has the lowest form that any start reached. Other isomers weren't searched for, and may lie lower. The check that follows covers only the members that are marked as within it. On 36 measured adiabatic electron affinities of transition metals' compounds (mostly oxides and carbonyls, with only two halides), ωB97M-V is off by a mean of 0.20 eV (9.8%), which passes the limit of 12% that was set beforehand, as do its trends."], "members": [{"member": "NiCp(allyl) (X = Cp)", "ωB97M-V": 0.48, "PBE0-D3(BJ)": 0.43, "r²SCAN-D4": 0.18, "B2GP-PLYP-D3(BJ)": 0.08}, {"member": "Ni(MeCp)(allyl) (X = MeCp, methylcyclopentadienyl)", "ωB97M-V": 0.44, "PBE0-D3(BJ)": 0.39, "r²SCAN-D4": 0.15, "B2GP-PLYP-D3(BJ)": 0.03}, {"member": "Ni(allyl)2 (X = allyl, allyl)", "ωB97M-V": 0.05, "PBE0-D3(BJ)": 0.01, "r²SCAN-D4": -0.06, "B2GP-PLYP-D3(BJ)": -0.43, "CCSD(T)": -0.18}, {"member": "Ni(allyl)(hfac) (X = hfac, hexafluoroacetylacetonato)", "ωB97M-V": 1.37, "PBE0-D3(BJ)": 1.43, "r²SCAN-D4": 1.47, "B2GP-PLYP-D3(BJ)": 1.15}], "agreement": {"margin": 0.05, "all methods": {"on_each_member's_sign": {"agree": 2, "disagree": 0, "too_close_to_tell": 2}, "on_each_pair's_order": {"agree": 5, "disagree": 0, "too_close_to_tell": 1}}, "PBE0-D3(BJ) against ωB97M-V": {"on_each_member's_sign": {"agree": 3, "disagree": 0, "too_close_to_tell": 1}, "on_each_pair's_order": {"agree": 5, "disagree": 0, "too_close_to_tell": 1}, "mean_difference": -0.02, "mean_absolute_difference_as_percent_of_the_mean_size": 8.5, "mean_absolute_difference_in_changes_between_members_as_percent_of_their_mean_size": 8.5}, "r²SCAN-D4 against ωB97M-V": {"on_each_member's_sign": {"agree": 3, "disagree": 0, "too_close_to_tell": 1}, "on_each_pair's_order": {"agree": 5, "disagree": 0, "too_close_to_tell": 1}, "mean_difference": -0.15, "mean_absolute_difference_as_percent_of_the_mean_size": 34.2, "mean_absolute_difference_in_changes_between_members_as_percent_of_their_mean_size": 34.5}, "B2GP-PLYP-D3(BJ) against ωB97M-V": {"on_each_member's_sign": {"agree": 2, "disagree": 0, "too_close_to_tell": 2}, "on_each_pair's_order": {"agree": 5, "disagree": 0, "too_close_to_tell": 1}, "mean_difference": -0.378, "mean_absolute_difference_as_percent_of_the_mean_size": 64.5, "mean_absolute_difference_in_changes_between_members_as_percent_of_their_mean_size": 19.7}}}, {"quantity": "the peak of the total cross section for ionisation by electrons, in Å²", "methods_and_checks": ["The binary-encounter-Bethe (BEB) model, on PySCF's Hartree–Fock orbitals with its threshold moved to DFT's ionisation energy, or on G₀W₀'s levels from ωB97X-D3(BJ). Both have core potentials beyond Ne. On 1 measured peak cross section of a transition metal's compound, BEB on Hartree–Fock's levels is off by 0.30 Å² (2.0%), but that is too few to judge."], "members": [{"member": "NiCp(allyl) (X = Cp)", "BEB on Hartree–Fock's levels": 20.0, "BEB on G₀W₀'s levels": 24.4}, {"member": "Ni(MeCp)(allyl) (X = MeCp, methylcyclopentadienyl)", "BEB on Hartree–Fock's levels": 22.2, "BEB on G₀W₀'s levels": 27.5}, {"member": "Ni(allyl)2 (X = allyl, allyl)", "BEB on Hartree–Fock's levels": 17.5, "BEB on G₀W₀'s levels": 21.3}, {"member": "Ni(allyl)(hfac) (X = hfac, hexafluoroacetylacetonato)", "BEB on Hartree–Fock's levels": 24.0, "BEB on G₀W₀'s levels": 29.6}], "agreement": {"BEB on G₀W₀'s levels against BEB on Hartree–Fock's levels": {"on_each_member's_sign": {"agree": 4, "disagree": 0}, "on_each_pair's_order": {"agree": 6, "disagree": 0}, "mean_difference": 4.78, "mean_absolute_difference_as_percent_of_the_mean_size": 22.8, "mean_absolute_difference_in_changes_between_members_as_percent_of_their_mean_size": 29.0}}}, {"quantity": "the mean static electronic polarisability, in Å³", "methods_and_checks": ["ωB97M-V without its VV10 term, in PySCF, with all electrons in x2c-TZVPPall and diffuse functions. The polarisability is the electronic part alone, from the dipole in small static fields. The check that follows covers only the members that are marked as within it. On 16 measured polarisabilities (of hydrides, halides, three metallocenes and OsO4), ωB97M-V is off by a mean of 0.31 Å³ (3.6%), which passes the limit of 6% that was set beforehand, as do its trends."], "members": [{"member": "NiCp(allyl) (X = Cp)", "ωB97M-V": 17.1}, {"member": "Ni(MeCp)(allyl) (X = MeCp, methylcyclopentadienyl)", "ωB97M-V": 19.0}, {"member": "Ni(allyl)2 (X = allyl, allyl)", "ωB97M-V": 14.8}, {"member": "Ni(allyl)(hfac) (X = hfac, hexafluoroacetylacetonato)", "ωB97M-V": 20.1}]}]}